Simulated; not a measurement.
{"formula": "Ce3Nd4SmN8", "space_group": "R-3m", "property": "plasma frequency and Fermi velocity", "method": {"name": "r²SCAN", "program": "Our DFT code and BoltzTraP2 26.3.1", "known_error": "In our tests on 28 metals, its plasma frequencies missed the measured ones by 13% in the median and were mostly too high, most of all in the magnets Fe and FeSn, at 1.7 and 2.6 times the measured."}, "notes": ["BoltzTraP2 interpolated the bands from 826 irreducible k-points. The sums over the Fermi surface are at 300 K, without spin–orbit coupling. The plasma frequency is Drude's, unscreened. All electrons are taken to have one mean free path λ, which isn't calculated. Correlations that make electrons heavier are left out.", "These are the figures of the magnetic order that is given, and can change much with that order.", "Where Ce's 4f states lie at the Fermi level, their correlation can make the real velocity and plasma frequency far lower.", "The remaining notes are on the crystal's structure and ground state.", "Nd and Sm are calculated as trivalent, with their 4f electrons held in the core, so those moments and levels are left out. Their PAW files are pslibrary's, regenerated with an added f projector that was set by agreement with VASP.", "r²SCAN leaves the 4f electron of trivalent Ce at the Fermi level, which can make an insulator a metal. A partly filled 4f shell has several states in r²SCAN, and a calculation can end in one that is up to 0.1 eV per atom above the lowest.", "r²SCAN can give a metal moments that are too large, or that the real one lacks, and can choose the wrong order."], "caution": "The crystal's structure or ground state is in some doubt; see the notes after the results.", "values": {"plasma_frequency_eV": 2.28, "rms_fermi_velocity_1e5_m_per_s": 2.95, "resistivity_times_mean_free_path_1e-16_ohm_m2": 34.2, "lowest_plasma_frequency_eV": 2.09, "highest_plasma_frequency_eV": 2.37, "resistivity_times_mean_free_path_along_best_axis_1e-16_ohm_m2": 32.0, "resistivity_times_mean_free_path_along_worst_axis_1e-16_ohm_m2": 39.7}, "structure": {"cell": {"a": 7.217, "c": 17.693}, "sites": [["Ce", "9d", 0.5, 0, 0.5], ["Nd", "3a", 0, 0, 0], ["Nd", "9e", 0.5, 0, 0], ["Sm", "3b", 0, 0, 0.5], ["N", "6c", 0, 0, 0.2467], ["N", "18h", 0.1651, 0.8349, 0.0866]], "relaxed_in": "r²SCAN", "starting_structure": "a calculated one from the Alexandria database"}, "ground_state": {"method": "r²SCAN", "program": "our DFT code", "energy_above_hull_meV_per_atom": 1, "magnetic_order_without_the_4f_moments_of_Nd_and_Sm": "antiferromagnetic", "kind_of_order_is_decided_in_this_method": false}, "notes_on_the_results": {"notes": ["The plasma frequency is 2.37 eV in the ab plane and 2.09 along c, with a root mean square of 2.28. On their own k-mesh, these sums have 0.38 states per eV and atom at the Fermi level.", "The resistivity times λ is 32.0 × 10⁻¹⁶ Ω m² in the ab plane and 39.7 along c, with a harmonic mean of 34.2.", "The remaining notes are on the crystal's structure and ground state.", "The magnetic order is undecided, since the lowest states are too close to rank with confidence."]}, "run_times": {"this_property": ["Our DFT code, r²SCAN single point with band energies, 11 runs (32 atoms, 512 k-points, spin-polarised): from 61 s (bands at 28 k-points) to 9.7 min (bands at 320 k-points) on 16 vCPUs, summing to 38 min.", "BoltzTraP2, band interpolation and Boltzmann transport, 5 runs (32 atoms, 18 bands): from 3 s (28 irreducible k-points) to 6 s (826 irreducible k-points) on 4 vCPUs (AMD EPYC), summing to 25 s.", "Together these used 10 vCPU-hours."]}}